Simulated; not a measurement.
{"material": "amorphous Si oxynitride with 66% N", "nominal_atomic_percent": {"N": 39.64, "O": 20.42, "Si": 39.94}, "how_its_cells_were_made": "The learned potential PET-MAD-S 1.6 cooled 6 melts of about 99 atoms (starting temperature 3800 to 4400 K) at 83 to 98 K/ps, with its pressure corrected to DFT's, to 45% of their starting temperature, and then to 300 K in a few ps. VASP, in r²SCAN+rVV10 without spin, then relaxed each glass's atoms and volume at 0 K. Springs kept the hot anions from pairing. So fast a quench leaves more disorder than a real glass has, and the composition may really crystallise or unmix.", "cells": 6, "density": {"method": "The volume that VASP's r²SCAN+rVV10 gave after the learned potential's quench.", "known_error": "It was 4% from the measured density (root mean square) in 45 oxide glasses and dense films.", "g_per_cm3": 2.91}, "thermal_conductivity": {"method": "Calculated by the harmonic theory of Allen and Feldman, in r²SCAN+rVV10 without spin, by our plane-wave PAW DFT code. That relaxed each cell's atoms again at its volume, to 0.003 eV/Å, and found its force constants by perturbation theory, at 500 eV and Γ. They were interpolated to 4×4×4 wavevectors, with the long-ranged forces of the Born charges. A mode's diffusivity sums its couplings to the others by the heat flux, and we gave that sum's delta function a Gaussian's standard deviation of 1.8 to 1.9 meV, which is four spacings of the lower half of the modes. The modes have Bose–Einstein statistics, and the structure is frozen at every temperature. Anharmonicity, the long free paths of sound waves, any electrons' heat and a film's interfaces are left out.", "known_error": "It usually reads low, and it failed its check on films. For about 55 bulk oxide glasses at room temperature, it gave a median 0.8 of the measured value, and 0.65 to 1.1 for eight in ten. About a quarter of those were measured as diffusivities, which we multiplied by our own heat capacities. For 19 oxide and nitride films the median was 0.8 too, but that range was 0.5 to 1.6, and it predicted the changes between one laboratory's films no better than assuming none. In–Zn and In–Ga–Zn oxides read 0.45 to 0.75, and no oxide of Hf or Zr could be checked. Other temperatures are nearly unchecked, and the cold values can be much lower still, as Si₃N₄'s was at 100 K.", "numerical_tests": "In tests on three to fourteen oxide cells each, other k-points, a higher cutoff or HSE06 moved the value at 300 K by under 2%. Twice the atoms moved Al₂O₃'s by 2%, and SiO₂'s by −1 ± 8%. VASP's force constants, with our own sum, agreed within 3% in two cells.", "cautions": ["Some of these results are doubtful; see the notes after them."], "at_300_k_w_per_m_k": 1.29, "its_standard_error_over_the_cells": 0.02, "by_cell_at_300_k_w_per_m_k": {"1": 1.33, "2": 1.29, "3": 1.33, "4": 1.26, "5": 1.24, "6": 1.28}, "thermal_diffusivity_at_300_k_mm2_per_s": 0.638, "by_temperature_w_per_m_k": {"100 K": 0.471, "150 K": 0.76, "200 K": 0.986, "250 K": 1.16, "300 K": 1.29, "400 K": 1.47, "500 K": 1.58, "600 K": 1.65}, "notes_on_the_results": {"cautions": ["In every cell, halving or doubling the Gaussian changes the value at 100 K by 13 to 18%."]}}, "minimum_thermal_conductivity": {"method": "Cahill and Pohl's formula, for comparison, with the speeds of sound from Voigt's averages of VASP's r²SCAN+rVV10 elastic constants. For those a learned potential proposed how the ions follow a strain.", "known_error": "For about 75 oxides and nitrides, the value at 300 K was a median 1.0 times the measured one, and 0.7 to 1.6 for eight in ten. Such cells' Young's moduli average about a fifth under the measured ones, so the speeds are probably a tenth low.", "longitudinal_and_transverse_speeds_km_per_s": [9.15, 5.32], "at_300_k_w_per_m_k": 1.5, "at_high_temperature_w_per_m_k": 2.2}, "thermodynamics": {"method": "Our harmonic sums over the same r²SCAN+rVV10 modes of our DFT code, at constant volume.", "known_error": "They weren't checked against measurements. They leave out anharmonicity, expansion, the glass transition and the configurational entropy.", "heat_capacity_j_per_g_k": {"100 K": 0.175, "150 K": 0.326, "200 K": 0.465, "250 K": 0.589, "300 K": 0.693, "400 K": 0.852, "500 K": 0.958, "600 K": 1.03}, "vibrational_entropy_at_300_k_j_per_k_and_mole_of_atoms": 10.6, "zero_point_energy_mev_per_atom": 110.0}, "vibrations": {"method": "Our sums over the same harmonic r²SCAN+rVV10 modes and Allen–Feldman diffusivities of our DFT code, with the cells pooled. A participation ratio is 1 where all atoms share a mode's energy equally.", "known_error": "They weren't checked against measurements. In four cells of various glasses, VASP's wavenumbers agreed within about 5 cm⁻¹ (root mean square). So small a cell describes the lowest band poorly, and overstates a localised mode's participation ratio.", "columns": ["per cent of the modes", "their mean diffusivity in mm²/s", "per cent of the conductivity at 300 K", "their mean participation ratio at Γ", "per cent of the infrared intensity at Γ, by the Born charges of every cell"], "by_wavenumber_per_cm": {"0 to 100": [1.2, 2.291, 7.5, 0.13, 0.0], "100 to 200": [7.9, 0.941, 19.9, 0.47, 0.4], "200 to 300": [11.7, 0.756, 22.1, 0.49, 1.2], "300 to 400": [13.2, 0.688, 20.3, 0.5, 2.8], "400 to 500": [12.1, 0.548, 13.0, 0.47, 6.3], "500 to 600": [7.7, 0.488, 6.1, 0.44, 4.8], "600 to 700": [8.3, 0.416, 4.6, 0.38, 5.6], "700 to 800": [8.7, 0.254, 2.3, 0.32, 13.6], "800 to 900": [9.0, 0.229, 1.7, 0.25, 25.9], "900 to 1000": [7.8, 0.234, 1.1, 0.23, 20.5], "1000 to 1100": [6.7, 0.262, 0.8, 0.2, 12.0], "1100 to 1200": [4.4, 0.248, 0.4, 0.13, 5.3], "1200 to 1300": [1.2, 0.114, 0.0, 0.04, 1.2], "1300 to 1400": [0.1, 0.027, 0.0, 0.02, 0.2], "1400 to 1500": [0.1, 0.022, 0.0, 0.02, 0.2]}}, "dielectric_response": {"method": "Perturbation theory in r²SCAN+rVV10 by our DFT code, on a shifted 2×2×2 mesh, with the ions' part from the harmonic modes at Γ. One soft mode can dominate that part in a cell, so these are medians over every cell.", "known_error": "These weren't themselves checked against measurements. In 356 oxide cells both constants were a median 2% above those of a method in VASP, whose static constant erred by about 25% against measured oxides. That one was 1.6 to 1.8 times too high for five of nine films with much La or Zr, and only 0.4 to 0.6 of the four highest measured constants, those of Nb₂O₅, SrTa₂O₆, LaLuO₃ and a bismuth borate.", "electronic_dielectric_constant": 3.49, "static_dielectric_constant": 7.13, "mean_born_charges_e": {"N": -2.29, "O": -1.93, "Si": 3.26}}, "run_times": ["r²SCAN+rVV10 relaxation, perturbation theory with a field and Allen–Feldman sums in our DFT code, 6 runs (98 to 100 atoms): 253 to 342 s each on 16 vCPUs (AMD EPYC)."]}